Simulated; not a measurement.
{"formula": "ScCu4Zn2Al", "space_group": "R-3m", "property": "plasma frequency and Fermi velocity", "method": {"name": "r²SCAN", "program": "The DFT code and BoltzTraP2 26.3.1", "known_error": "In our tests on 28 metals, its plasma frequencies missed the measured ones by 13% in the median and were mostly too high, most of all in the magnets Fe and FeSn, at 1.7 and 2.6 times the measured."}, "notes": ["BoltzTraP2 interpolated the bands from 213 irreducible k-points. The sums over the Fermi surface are at 300 K, without spin–orbit coupling. The plasma frequency is Drude's, unscreened. All electrons are taken to have one mean free path λ, which isn't calculated. Correlations that make electrons heavier are left out."], "structure": {"cell": {"a": 4.217, "c": 21.248}, "sites": [["Sc", "3a", 0, 0, 0], ["Cu", "6c", 0, 0, 0.1289], ["Cu", "6c", 0, 0, 0.3848], ["Zn", "6c", 0, 0, 0.2514], ["Al", "3b", 0, 0, 0.5]], "relaxed_in": "r²SCAN", "starting_structure": "a calculated one from the Alexandria database"}, "values": {"plasma_frequency_eV": 5.77, "rms_fermi_velocity_1e5_m_per_s": 6.87, "resistivity_times_mean_free_path_1e-16_ohm_m2": 10.7, "lowest_plasma_frequency_eV": 5.66, "highest_plasma_frequency_eV": 5.83, "resistivity_times_mean_free_path_along_best_axis_1e-16_ohm_m2": 10.4, "resistivity_times_mean_free_path_along_worst_axis_1e-16_ohm_m2": 11.3}, "ground_state": {"method": "r²SCAN", "program": "dft", "energy_above_hull_meV_per_atom": 99, "magnetic_order": "none"}, "notes_on_the_results": {"notes": ["The plasma frequency is 5.83 eV in the ab plane and 5.66 along c, with a root mean square of 5.77. On their own k-mesh, these sums have 0.37 states per eV and atom at the Fermi level.", "The resistivity times λ is 10.4 × 10⁻¹⁶ Ω m² in the ab plane and 11.3 along c, with a harmonic mean of 10.7."]}, "run_times": {"this_property": ["r²SCAN single point with band energies (8 atoms, 500 k-points, bands at 98 k-points): 21 s on 4 vCPUs (Intel Xeon).", "r²SCAN single point with band energies, 2 runs (8 atoms, 500 k-points): 7 s (bands at 213 k-points) and 9 s (bands at 320 k-points) on 16 vCPUs (AMD EPYC).", "BoltzTraP2, band interpolation and Boltzmann transport, 2 runs (8 atoms, 6 bands): 15 s (98 irreducible k-points) and 17 s (213 irreducible k-points) on 4 vCPUs (AMD EPYC).", "Together these used 7.8 vCPU-minutes."]}}